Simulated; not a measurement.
{"property": "XPS core-level shifts at a defect", "host": "Hf₀.₅Zr₀.₅O₂ in hafnia's polar orthorhombic form, with Hf and Zr in alternate (001) planes", "formula": "HfZrO4", "space_group": "Pc", "defect": "N on a site of O next to Si on a site of Hf", "symbol": "N_O–Si_Hf(-1)", "charge": -1, "series": ["Core-level shifts of N in Hf₀.₅Zr₀.₅O₂ in hafnia's polar orthorhombic form, with Hf and Zr in alternate (001) planes", "Core-level shifts of Si in Hf₀.₅Zr₀.₅O₂ in hafnia's polar orthorhombic form, with Hf and Zr in alternate (001) planes", "Core-level shifts of the host's atoms around a guest on a site of O next to Si on a site of Hf in Hf₀.₅Zr₀.₅O₂ in hafnia's polar orthorhombic form, with Hf and Zr in alternate (001) planes"], "method": "Every value is calculated by DFT, and not measured, in the plane-wave PAW program VASP 6.6.1. The cell has 144 sites, on a lattice from r²SCAN in our DFT code, with one mean-value k-point, a cutoff of 410 eV and the PAW files Hf_sv_GW, N, O, Si_GW and Zr_sv. The start is the lowest state of this charge in an earlier search of many sites, shapes and spins, in r²SCAN and HSE06. Its relaxation is in the meta-GGA r²SCAN, as a closed shell. That state's bonds, charges and core levels are used to choose at most three atoms, within 5.5 Å of the defect. On that structure, r²SCAN, the screened hybrid HSE06 and the GGA PBEsol give each one's binding energy as the difference of two total energies (ΔSCF), without and with a whole core hole. Its electron leaves the cell, the valence electrons relax, and the atoms and the other core electrons are held. The hole has no spin, and there is no spin–orbit coupling. Such an energy holds a constant of the PAW file, so only its shift is given, from a reference in the same supercell. Our own code aligns each cell with the perfect one by its far atoms' core levels, and takes out the potential of a charged defect's images, as Kumagai and Oba's point charges (Phys. Rev. B 89, 195205) in the crystal's calculated static permittivity. Bader charges are from critic2, with the smooth valence density summed in the whole density's basins, so they can differ from all-electron ones. The warm-ups start from neutral atoms' density, which in a charged cell draws a harmless warning from VASP's mixer (BRMIX).", "definitions": "A positive shift is to a higher binding energy. It's that between two peaks of one sample, with one Fermi level, in the limit of few defects. A defect that moves the Fermi level also moves all the peaks together, which isn't counted. A charged defect's own potential is counted, with no screening by free carriers or by a nearby defect of the other sign. The initial-state part is from the Kohn–Sham core level in the ground state, and the screening part is the rest, which is negative where the electrons screen the hole better than at the reference. The final state is the one that an SCF with a closed shell reached, and there are no satellites, widths or intensities. Few atoms lie beside a dilute defect, so a shift doesn't show that its peak could be seen. A small v is a vacancy.", "lab_check": "This method missed its lab check, whose mark was a mean miss of 25%. On 36 shifts of a host's atom with one or two known bonds changed, r²SCAN's mean miss was 0.63 eV, or 56% of the measured shifts' mean size (59% in HSE06 and 52% in PBEsol). Of the 34 that were measured at 0.3 eV or more, it gave 33 the right sign and 1 almost no shift, but it gave the smaller shift of Si–H in silicon the wrong sign. All are lines of O, C, Si, Ge or As, so no metal's line was checked, and none was measured at a lone defect in a bulk crystal. They are of the same bond at a surface, at an interface or in a film, where its strain, screening and charge differ. Our shift was too large in 13 of the 14 where our defect was charged (mostly O–H), and too small in 15 of the 22 where it was neutral. On 6 shifts between two forms of a guest, mostly in heavily doped or implanted samples, r²SCAN's mean miss was 2.55 eV (89%), with every sign right. Most of that miss is from two shifts in SiO₂ between forms of opposite charge, which it made about 2.5 times too large.", "known_error": "In our tests in r²SCAN, a cell about twice as large moved 35 shifts at 16 charged defects by a mean 0.02 eV (1.5% of their mean size) and at most 0.08, and 12 shifts at 6 neutral ones by a mean 0.04 eV (6%) and at most 0.15, at a deep defect in silicon. A cutoff of 600 eV with harder PAW files for the light elements moved 20 shifts by a mean 0.01 eV (0.7%). Like atoms' core levels in the perfect cells differ by up to 0.04 eV, and mostly by under 0.01, so a shift of under 0.1 eV means little. Searching 61 defects again, with three times the random moves, found a lower state at 7 of their 183 stable charges (4%).", "notes": ["In our tests on a few gas molecules, the frozen core of this PAW file for Si made Si 2p shifts about 10% larger than all-electron ΔSCF's in PySCF with bonds to F or Cl, and about 20% with bonds to O.", "In our tests on a few gas molecules, this PAW file for Hf, with its frozen core, made Hf 4f shifts from the HfO₂ molecule's line about 0.3 eV (19%) larger than all-electron ΔSCF's in PySCF."], "lines": [{"line": "N 1s", "atom": "N1", "which": "the defect's own N", "neighbours_in_r²SCAN": "1 Si at 1.67 Å, 2 Zr at 2.21 to 2.27 Å and 1 Hf at 2.23 Å", "Bader_charge_in_r²SCAN_e": -1.93, "against": "the line of N_O(-1) in the same crystal", "shift_eV": {"r²SCAN": 0.78, "HSE06": 0.8, "PBEsol": 0.72}, "agreement_between_methods": "The three methods agree on the sign. They span 0.08 eV, or 10% of their mean size.", "parts_in_r²SCAN_eV": {"initial_state": 0.49, "screening": 0.29}, "alignment_and_images_included_in_r²SCAN_eV": -0.06, "reference_sites_in_r²SCAN": [{"neighbours": "2 Hf at 2.09 to 2.18 Å, 2 Zr at 2.10 to 2.17 Å and 4 O at 2.57 to 2.69 Å", "Bader_charge_e": -1.66}]}, {"line": "Si 2p", "atom": "Si2", "which": "the defect's own Si", "neighbours_in_r²SCAN": "3 O at 1.64 to 1.74 Å, 1 N at 1.67 Å and 2 Zr at 2.93 to 2.94 Å", "Bader_charge_in_r²SCAN_e": 3.12, "against": "the line of Si_Hf(0) in the same crystal", "shift_eV": {"r²SCAN": -0.95, "HSE06": -0.96, "PBEsol": -0.88}, "agreement_between_methods": "The three methods agree on the sign. They span 0.08 eV, or 9% of their mean size.", "parts_in_r²SCAN_eV": {"initial_state": -0.74, "screening": -0.21}, "alignment_and_images_included_in_r²SCAN_eV": -0.14, "reference_sites_in_r²SCAN": [{"neighbours": "4 O at 1.62 to 1.71 Å and 1 Zr at 2.93 Å", "Bader_charge_e": 3.17}]}, {"line": "Hf 4f", "atom": "Hf7", "which": "the Hf whose bonds the defect changes most, or one of several such, which is on or near a site of its own, 2.2 Å from the nearest part of the defect", "neighbours_in_r²SCAN": "6 O at 2.03 to 2.29 Å and 1 N at 2.23 Å", "Bader_charge_in_r²SCAN_e": 2.63, "against": "the line of Hf in the perfect crystal", "shift_eV": {"r²SCAN": -0.47, "HSE06": -0.49, "PBEsol": -0.44}, "agreement_between_methods": "The three methods agree on the sign. They span 0.05 eV, or 11% of their mean size.", "parts_in_r²SCAN_eV": {"initial_state": -0.45, "screening": -0.02}, "alignment_and_images_included_in_r²SCAN_eV": -0.18, "reference_sites_in_r²SCAN": [{"neighbours": "7 O at 2.04 to 2.25 Å", "Bader_charge_e": 2.66}]}], "structure_in_r²SCAN": {"shape": "One N lies on a 4-fold site of O, with 1 Si at 1.67 Å, 2 Zr at 2.21 to 2.27 Å, 1 Hf at 2.23 Å and 7 O at 2.57 to 2.82 Å. One Si lies between the sites, with 3 O at 1.64 to 1.74 Å, 1 N at 1.67 Å and 2 Zr at 2.93 to 2.94 Å. A 7-fold site of Hf is empty, 2.05 Å from the N and 1.31 Å from the Si. Those two atoms are 1.67 Å apart. The site of O that holds N is of kind 1 of 4, which has 2 Hf at 2.12 to 2.24 Å and 2 Zr at 2.15 to 2.26 Å in the perfect crystal.", "largest_force_eV_per_Å": 0.02, "triplet_above_the_closed_shell_at_this_structure_and_k_point_eV": 4.42, "nearest_and_most_shifted_atoms": {"columns": "atom, x, y and z (Å from the defect's middle), Bader charge (e), and initial-state shift (eV; Hf 4f, N 1s, O 1s, Si 2p and Zr 3d) from its own site in the perfect crystal, or for one of the defect's own atoms from its reference", "rows": ["N1 -0.674 0.797 0.523 -1.93 +0.49", "Si2 -0.073 -0.716 0.135 +3.12 -0.74", "O3 -0.173 -1.618 -1.231 -1.51 +0.44", "O4 1.213 -1.145 1.071 -1.51 +0.57", "O5 -1.234 -1.665 1.023 -1.50 +0.82", "Zr6 0.432 2.217 1.801 +2.64 -0.36", "Hf7 -1.873 2.243 -0.672 +2.63 -0.45", "Zr8 -2.296 0.039 1.912 +2.62 -0.20", "O9 2.514 -1.273 -1.618 -1.26 -0.70", "O10 1.969 1.444 -2.018 -1.30 -0.82", "O11 2.082 1.361 0.702 -1.28 -0.65", "O12 -0.987 1.088 -2.082 -1.27 -0.63", "O13 -1.355 3.247 1.135 -1.32 -0.17", "O14 -0.854 0.920 3.179 -1.34 -0.14", "O15 -3.337 1.343 0.622 -1.34 -0.07", "Zr16 0.463 -2.920 1.985 +2.65 +0.12", "Zr17 3.005 -0.077 -3.154 +2.67 -0.44"]}, "references": {"N_O(-1)": "One N lies on a 4-fold site of O, with 2 Hf at 2.09 to 2.18 Å, 2 Zr at 2.10 to 2.17 Å and 4 O at 2.57 to 2.69 Å. The site of O that holds N is of kind 1 of 4, which has 2 Hf at 2.12 to 2.24 Å and 2 Zr at 2.15 to 2.26 Å in the perfect crystal.", "Si_Hf(0)": "One Si lies between the sites, with 4 O at 1.62 to 1.71 Å and 1 Zr at 2.93 Å. A 7-fold site of Hf is empty, 1.30 Å from the Si."}, "primitive_cell_Å": ["0.0000 5.0511 0.0000", "-0.0077 0.0000 5.0781", "5.2654 0.0000 -0.0080"], "supercell_matrix": [[-2, 1, -1], [1, -2, -1], [-1, -2, 1]], "nearest_image_Å": 12.5}, "run_times": ["r²SCAN relaxation in VASP, with core levels and a triplet's single point, 3 runs (144 atoms): 950 to 1,528 s each on 16 vCPUs (AMD EPYC).", "r²SCAN relaxation of the perfect cell in VASP, with core levels (144 atoms): 748 s on 16 vCPUs (AMD EPYC).", "r²SCAN single point in VASP, and its Bader charges in critic2, 4 runs (144 atoms): 155 to 322 s each on 16 vCPUs (AMD EPYC, Intel Xeon).", "r²SCAN single points without a core hole and with each, in VASP, from a semilocal warm-up, 5 runs (144 atoms): 381 to 1,071 s each on 16 vCPUs (AMD EPYC, Intel Xeon).", "HSE06 single point without a core hole, in VASP, from a semilocal warm-up, 4 runs (144 atoms): 1,209 to 1,847 s each on 16 vCPUs (AMD EPYC, Intel Xeon).", "HSE06 single point with a core hole, in VASP, from a semilocal warm-up, 10 runs (144 atoms): 953 to 1,686 s each on 16 vCPUs (AMD EPYC, Intel Xeon).", "PBEsol single points without a core hole and with each, in VASP, from a semilocal warm-up, 5 runs (144 atoms): 208 to 459 s each on 16 vCPUs (AMD EPYC).", "PBEsol single point without a core hole, in VASP, from a semilocal warm-up (144 atoms): 122 s on 16 vCPUs (AMD EPYC)."]}